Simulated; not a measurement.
{"formula": "MgMoN2", "space_group": "P6_3/mmc", "property": "phonon spectrum", "method": {"name": "harmonic phonons by finite displacements in r²SCAN", "program": "The DFT code for the forces and phonopy 4.13 for the interpolation, with our own scripts for the force constants and sums", "known_error": "In our tests of r²SCAN on insulators without moments, the highest optical frequency at Γ, without any longitudinal shift, was typically 1.3% from the measured one (91 crystals) and the entropy at 298 K 1.2% (62), with nine in ten within about 6 and 4%, but one soft polar mode was 30% too low."}, "notes": ["The force constants are from frozen waves at 8 distinct wavevectors, on a superlattice that is at least 11 Å across.", "The LO–TO splitting is from Born charges and ε∞ found by perturbation theory with r²SCAN.", "The optical frequencies at Γ are without the shift of the longitudinal modes.", "The sums over the modes are given whether or not the crystal survives to each temperature, and leave out anharmonicity and thermal expansion.", "An instability between the calculated wavevectors could be missed, as could a weak one to a uniform strain.", "The Debye temperature is that of a Debye spectrum with the same mean frequency, and can lie far from the usual one, which rests on the sound waves.", "The dispersion's lines are in the reciprocal axes of the conventional cell, and run from Γ up to the wave that doubles the primitive cell. A point with * is interpolated, which is least sure for the lowest branches, and can make a real mode imaginary. At ζ = 0 the longitudinal modes have their shift for that direction."], "values": {"has_imaginary_modes": false, "highest_frequency_cm-1": 798, "optical_frequencies_at_gamma_cm-1": [123, 123, 210, 230, 230, 265, 265, 406, 428, 538, 538, 543, 543, 575, 575, 579, 579, 714, 779, 791, 793], "highest_longitudinal_frequency_at_gamma_cm-1": 798, "frequencies_at_zone_boundary_cm-1": {"A": [80, 80, 80, 80, 139, 139, 251, 251, 251, 251, 459, 459, 540, 540, 540, 540, 578, 578, 578, 578, 784, 784, 797, 797], "M": [258, 263, 264, 280, 290, 297, 299, 321, 361, 369, 444, 453, 544, 547, 557, 570, 572, 615, 616, 619, 636, 643, 683, 685], "L": [260, 260, 271, 271, 295, 295, 308, 308, 366, 366, 448, 448, 546, 546, 571, 571, 576, 576, 625, 625, 644, 644, 682, 682]}, "dispersion_cm-1": {"(ζ, 0, 0)": {"ζ = 0": [0, 0, 0, 123, 123, 210, 230, 230, 265, 277, 406, 428, 538, 538, 543, 543, 575, 575, 579, 624, 714, 779, 791, 793], "ζ = 1/8*": [88, 93, 152, 152, 180, 195, 240, 271, 285, 301, 393, 393, 537, 548, 549, 559, 573, 580, 591, 623, 692, 735, 765, 765], "ζ = 1/4": [175, 178, 205, 214, 256, 262, 274, 284, 355, 359, 368, 369, 539, 558, 565, 570, 579, 582, 611, 619, 643, 676, 718, 738], "ζ = 3/8*": [235, 247, 249, 250, 281, 292, 295, 338, 338, 366, 421, 424, 543, 553, 567, 568, 576, 606, 615, 617, 629, 666, 666, 711], "ζ = 1/2": [258, 263, 264, 280, 290, 297, 299, 321, 361, 369, 444, 453, 544, 547, 557, 570, 572, 615, 616, 619, 636, 643, 683, 685]}, "(ζ, ζ, 0)": {"ζ = 0": [0, 0, 0, 123, 123, 210, 230, 230, 265, 277, 406, 428, 538, 538, 543, 543, 575, 575, 579, 624, 714, 779, 791, 793], "ζ = 1/6*": [203, 205, 225, 232, 272, 281, 293, 299, 357, 363, 367, 374, 549, 553, 574, 577, 582, 588, 611, 616, 626, 663, 700, 727], "ζ = 1/4": [263, 269, 280, 293, 306, 326, 332, 339, 340, 364, 410, 413, 551, 568, 575, 578, 591, 591, 609, 613, 614, 642, 647, 687], "ζ = 1/3*": [282, 282, 310, 313, 314, 314, 357, 360, 387, 387, 392, 392, 553, 553, 582, 582, 598, 598, 599, 609, 620, 627, 653, 653], "ζ = 1/2": [258, 263, 264, 280, 290, 297, 299, 321, 361, 369, 444, 453, 544, 547, 557, 570, 572, 615, 616, 619, 636, 643, 683, 685]}, "(0, 0, ζ)": {"ζ = 0": [0, 0, 0, 123, 123, 210, 230, 230, 265, 265, 428, 482, 538, 538, 543, 543, 575, 575, 579, 579, 779, 791, 793, 798], "ζ = 1/8*": [21, 21, 37, 120, 120, 205, 232, 232, 264, 264, 431, 481, 538, 538, 542, 542, 575, 575, 579, 579, 779, 790, 794, 798], "ζ = 1/4*": [42, 42, 73, 111, 111, 190, 237, 237, 261, 261, 438, 476, 538, 538, 542, 542, 576, 576, 579, 579, 780, 788, 795, 798], "ζ = 3/8*": [62, 62, 97, 97, 107, 167, 244, 244, 257, 257, 448, 468, 539, 539, 541, 541, 577, 577, 578, 578, 782, 786, 796, 798], "ζ = 1/2": [80, 80, 80, 80, 139, 139, 251, 251, 251, 251, 459, 459, 540, 540, 540, 540, 578, 578, 578, 578, 784, 784, 797, 797]}}, "density_of_states": {"bin_width_cm-1": 40, "percent_of_modes": [0, 0, 1, 1, 2, 4, 11, 12, 7, 7, 4, 1, 0, 8, 16, 13, 6, 4, 2, 1]}, "mean_frequency_cm-1": 456, "mean_frequency_by_element_cm-1": {"Mg": 346, "Mo": 299, "N": 589}, "debye_temperature_of_the_mean_frequency_K": 874, "widest_gap_cm-1": 55, "branch_groups": [{"branches": 12, "range_cm-1": [0, 482], "kinetic_energy_percent": {"Mg": 48, "Mo": 46}}, {"branches": 12, "range_cm-1": [537, 798], "kinetic_energy_percent": {"N": 94}}], "zero_point_energy_meV_per_atom": 84.8, "vibrational_free_energy_meV_per_atom": {"50 K": 85, "100 K": 84, "200 K": 81, "298 K": 71, "600 K": 10, "1000 K": -125}, "vibrational_entropy_J_per_K_mol_atoms": {"50 K": 0.2, "100 K": 1.4, "200 K": 6.5, "298 K": 12.2, "600 K": 26.1, "1000 K": 38.0}, "isochoric_heat_capacity_J_per_K_mol_atoms": {"50 K": 0.5, "100 K": 3.7, "200 K": 11.6, "298 K": 16.8, "600 K": 22.4, "1000 K": 24.0}, "isochoric_specific_heat_at_298_K_J_per_g_K": 0.453, "mean_on_site_force_constant_N_per_m": {"Mg": 180, "Mo": 584, "N": 296}, "rms_displacement_along_one_axis_at_298_K_Å": {"Mg": 0.06, "Mo": 0.039, "N": 0.055}, "rms_displacement_along_one_axis_at_0_K_Å": {"Mg": 0.046, "Mo": 0.026, "N": 0.047}, "rms_displacement_by_axis_at_298_K_Å": {"Mg": {"c": 0.06, "perpendicular to c": 0.06}, "Mo": {"c": 0.04, "perpendicular to c": 0.038}, "N": {"c": 0.053, "perpendicular to c": 0.056}}}, "structure": {"cell": {"a": 2.909, "c": 10.527}, "sites": [["Mg", "2a", 0, 0, 0], ["Mo", "2c", "1/3", "2/3", 0.25], ["N", "4f", "1/3", "2/3", 0.6275]], "relaxed_in": "r²SCAN", "starting_structure": "a measured one from the Crystallography Open Database"}, "ground_state": {"method": "r²SCAN", "program": "dft", "energy_above_hull_meV_per_atom": 0, "magnetic_order": "none"}, "notes_on_the_results": {"notes": ["The zone's boundary is listed only where a wave doubles the cell. The softest mode there has 70% of its kinetic energy on Mo, 17% on N and 12% on Mg, and moves the atoms mostly perpendicular to c.", "The remaining notes are on the crystal's structure and ground state.", "At its size, the gap in r²SCAN is typically 20 to 40% too narrow, by our tests, and can be under half the real one."]}, "run_times": {"this_property": ["r²SCAN single point (8 atoms, 768 k-points): 12 s on 4 vCPUs (AMD EPYC).", "r²SCAN single point, 32 runs: from 11 s (8 atoms, 768 k-points) to 67 s (32 atoms, 192 k-points) on 16 vCPUs (AMD EPYC), summing to 20 min.", "r²SCAN DFPT permittivity and Born charges with their ground state (8 atoms, 243 k-points, further k-points of its own for the field's response): 22 s on 4 vCPUs (Intel Xeon).", "phonopy, phonon spectrum and thermal properties from given force constants (8 atoms): 2 s on 4 vCPUs (Intel Xeon).", "phonopy, phonon density of states from given force constants (8 atoms): 3 s on 4 vCPUs (Intel Xeon).", "phonopy, phonon dispersion from given force constants (8 atoms): 1 s on 4 vCPUs (AMD EPYC).", "Together these used 5.5 vCPU-hours."]}}